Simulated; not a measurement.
{"formula": "Cr2Mn4Ga3C3", "space_group": "C2/c", "property": "magnetic ground state among collinear orders", "method": {"name": "r²SCAN", "program": "dft", "known_error": "On metals of V to Ni other than oxides and halides in our tests, it told rightly whether a magnet has a net moment or is an antiferromagnet in 82 of 96, made strong magnets' net moments 14% too large on average, and gave moments to 13 of 22 that have no magnetic order. Its competing phases and elements may have used any of our builds. Put on one zero, their energies agreed within 0.13 meV per atom in nine of ten, but about one magnetic run in fifty ended in another state."}, "notes": ["The moments are spins alone, and a site's is that within a sphere whose radius is about 0.4 of its atom's shortest bond.", "A label such as Mn1 counts that element's sites, in the structure's order.", "Plain r²SCAN's moments in the antiferromagnetic metals that we tested were about right where the measured ones are large, but 1 to 2 μB too high where those are about 2 μB or less. Plain r²SCAN also gives moments, small or large, to many metals that have no magnetic order."], "caution": "Some of these results are doubtful; see the notes after them.", "structure": {"cell": {"a": 8.794, "b": 5.076, "c": 12.958, "beta": 103.15}, "sites": [["Cr", "8f", 0.0567, 0.0845, 0.9168], ["Mn", "8f", 0.112, 0.4192, 0.0861], ["Mn", "8f", 0.2201, 0.4148, 0.4138], ["Ga", "4e", 0, 0.5824, 0.25], ["Ga", "8f", 0.1675, 0.0839, 0.2502], ["C", "4c", 0.25, 0.25, 0], ["C", "8f", 0.0824, 0.2473, 0.5]], "relaxed_in": "r²SCAN", "starting_structure": "a calculated one from the Open Quantum Materials Database"}, "values": {"magnetic_order": "antiferromagnetic", "kind_of_order_is_decided_in_this_method": true, "net_moment_μB_per_formula_unit": 0.0, "site_moments_μB": {"Cr": [1.93, -1.93], "Mn1": [2.73, -2.73], "Mn2": [2.73, -2.73], "C1": [0.27, -0.27], "C2": [0.27, -0.27]}, "list_of_orders": [{"order": "the ground state's order (spins opposed in none of the Cr–Cr pairs at 2.70 Å, none of the Cr–Mn1 pairs at 2.73 Å, none of the Cr–Mn2 pairs at 2.73 Å, all of the Mn1–Mn2 pairs at 4.11 Å and all of the Cr–Cr pairs at 4.21 Å)", "energy_meV_per_magnetic_atom": -12.3}, {"order": "parallel spins", "energy_meV_per_magnetic_atom": 0}, {"order": "spins opposed in none of the Cr–Cr pairs at 2.70 Å, half of the Cr–Mn1 pairs at 2.73 Å, none of the Cr–Mn2 pairs at 2.73 Å, half of the Mn1–Mn2 pairs at 4.11 Å and none of the Cr–Cr pairs at 4.21 Å (1.1 to 1.8 μB on Cr)", "energy_meV_per_magnetic_atom": 35}, {"order": "spins opposed in all of the Cr–Cr pairs at 2.70 Å, half of the Cr–Mn1 pairs at 2.73 Å, half of the Cr–Mn2 pairs at 2.73 Å, none of the Mn1–Mn2 pairs at 4.11 Å and none of the Cr–Cr pairs at 4.21 Å (1.3 to 1.8 μB on Cr)", "energy_meV_per_magnetic_atom": 37}, {"order": "Cr opposed to Mn (spins opposed in none of the Cr–Cr pairs at 2.70 Å, all of the Cr–Mn1 pairs at 2.73 Å, all of the Cr–Mn2 pairs at 2.73 Å, none of the Mn1–Mn2 pairs at 4.11 Å and none of the Cr–Cr pairs at 4.21 Å) (1.3 μB on Cr)", "energy_meV_per_magnetic_atom": 93}]}, "ground_state": {"method": "r²SCAN", "program": "dft", "energy_above_hull_meV_per_atom": 0}, "notes_on_the_results": {"notes": ["By their coarse meshes of k-points, the list's energies can be several meV off.", "Spins are parallel out to 4.04 Å, and opposed in all of the Mn1–Mn2 pairs at 4.13 Å and in all of the Cr–Cr pairs at 4.21 Å. The spins form (001) layers 2.1 to 4.2 Å apart, two up and two down.", "This is the lowest state found from 78 collinear starts. The list's distances and energies, per Cr or Mn atom, are from rougher runs with fewer k-points, on the structure relaxed from parallel spins. With the two compared states relaxed and with the full k-points, this state lies 12.9 meV per Cr or Mn atom below parallel spins. The list leaves out further states, from +35 up."]}}